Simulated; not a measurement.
{"formula": "CaZn2", "space_group": "Imma", "property": "the elastic constants, and the bulk, shear and Young's moduli", "method": {"name": "small strains, starting from the crystal as relaxed in r²SCAN+rVV10", "program": "our DFT code", "run_in": "r²SCAN+rVV10", "as_run": ["Our DFT code strained the relaxed crystal, in r²SCAN+rVV10."], "in_general": "The cell is strained slightly along each independent direction, its atoms are relaxed, and the elastic constants are read from the stresses, in the ground state's own method and magnetic order. The moduli are Hill's means for a dense polycrystal at 0 K. They say how a perfect crystal gives at first, and nothing of when it yields or breaks. Our DFT code, VASP or ABINIT gives the forces and stresses, and our own scripts fit the constants to them. Outside our DFT code they also relax the atoms, and they correct VASP's stress for its cutoff."}, "notes": ["Our DFT code strained the relaxed crystal, in r²SCAN+rVV10."], "values": {"bulk_modulus_in_GPa": 53, "shear_modulus_in_GPa": 28, "Young's_modulus_in_GPa": 71}, "structure": {"cell": {"a": 4.518, "b": 7.293, "c": 7.39}, "sites": [["Ca", "4e", 0, 0.25, 0.0527], ["Zn", "8h", 0, 0.0642, 0.6634]], "relaxed_in": "r²SCAN+rVV10", "starting_structure": "a calculated one from the Materials Project"}, "notes_on_the_results": {"notes": ["Elastic constants in GPa (atoms relaxed under strains of about 2%, x along a and y in the plane of a and b): C₁₁ = 122, C₁₂ = 14.9, C₁₃ = 37.9, C₂₂ = 99.3, C₂₃ = 35.8, C₃₃ = 76.5, C₄₄ = 24.9, C₅₅ = 35.3, C₆₆ = 18.7.", "A polycrystal, by Hill's mean: bulk modulus 52.5 GPa, shear modulus 28.1 GPa, Young's modulus 71.5 GPa, Poisson's ratio 0.27."]}, "run_times": {"this_calculation": ["Our DFT code, r²SCAN+rVV10 relaxation in a fixed cell for the elastic constants, 6 runs (6 atoms, 15×15×15 k-mesh): from 78 s to 2.6 min (both of those: 4 steps) on 16 vCPUs, summing to 12 min."]}}